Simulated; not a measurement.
{"formula": "Ba2MgMoO6", "space_group": "Fm-3m", "property": "surface energy and band edges", "of": {"face": "(1 1 0)", "termination": "2 O, with Ba2MgMoO2 at 1.36 Å beneath it as cut"}, "method": {"name": "r²SCAN on a slab, with HSE06 for the band edges that are marked so", "program": "dft", "known_error": "In our tests on ten faces, ionisation energies were on average 0.4 eV off in HSE06 and 0.8 in r²SCAN, and up to 1.1 and 1.7 too low (MgO), and seven faces' affinities 0.3 and 0.4 eV off on average, and up to 0.9 and 1.2; the surface energy is untested."}, "notes": ["The band edges are the crystal's own, and leave out the face's states in the gap.", "The cut parts a slightly buckled plane of atoms, and a face that ends in the whole plane can have very different values.", "The cut breaks 25.9 Ba–O (2.86 Å) and 8.6 Mg–O (2.12 Å) bonds per nm², for the two new faces together.", "The slab is bare and stoichiometric. A learned potential (PET-OMat) chose its cut and starting positions, from which r²SCAN relaxed it, with its middle held. A reconstruction may have been missed.", "The remaining notes are on the crystal's structure and ground state.", "The gap in r²SCAN is typically 20 to 30% too narrow, by our tests."], "values": {"surface_energy_J_per_m2": 1.11, "ionisation_energy_eV": 6.13, "electron_affinity_eV": 3.63, "ionisation_energy_hse06_eV": 6.83, "electron_affinity_hse06_eV": 3.37, "gap_at_face_eV": 2.01, "filled_surface_states_above_valence_top_eV": 0.49, "tensile_surface_stress_averaged_over_directions_N_per_m": 0.3, "outer_atoms_move_out_from_slab_middle_A": {"O": -0.09}}, "structure": {"cell": {"a": 8.098}, "sites": [["Ba", "8c", 0.25, 0.25, 0.25], ["Mg", "4a", 0, 0, 0], ["Mo", "4b", 0.5, 0.5, 0.5], ["O", "24e", 0.2618, 0, 0]], "relaxed_in": "r²SCAN", "starting_structure": "a calculated one from the Materials Cloud three-dimensional crystals database, as copied in the data set Massive Atomic Diversity", "slab": {"atoms": 60, "thickness_A": 17.2, "surface_cell": {"a": 5.73, "b": 8.1, "gamma": 90.0}}}, "ground_state": {"method": "r²SCAN", "program": "dft", "energy_above_hull_meV_per_atom": 0, "magnetic_order": "none"}, "run_times": {"this_property": ["The learned potential PET-OMat, first guess at the structure, which DFT may not use (10 atoms): 11 s on 4 vCPUs (AMD EPYC).", "The learned potential PET-OMat, screening and relaxations of candidate slabs, 3 runs (at most 128 atoms): from 57 s (1 face) to 6.5 min (7 faces) on 16 vCPUs (AMD EPYC), summing to 9.3 min.", "r²SCAN relaxation in a fixed cell, 8 runs (cell with vacuum): from 12 s (30 atoms, 9 k-points, 5 steps) to 60 s (100 atoms, 4 k-points, 7 steps) on 16 vCPUs (AMD EPYC), summing to 4.1 min.", "r²SCAN single point, 11 runs: from 9 s (10 atoms, 96 k-points) to 1.7 min (40 atoms, 12 k-points, cell with vacuum) on 4 vCPUs, summing to 6.1 min.", "r²SCAN single point, 6 runs (cell with vacuum): from 14 s (60 atoms, 6 k-points) to 54 s (100 atoms, 12 k-points) on 16 vCPUs (AMD EPYC), summing to 2.9 min.", "r²SCAN single point with band energies, 4 runs (cell with vacuum): from 30 s (50 atoms, 16 k-points, bands at 17 k-points) to 95 s (100 atoms, 12 k-points, bands at 18 k-points) on 16 vCPUs (AMD EPYC), summing to 4.2 min.", "r²SCAN single point with band energies (10 atoms, 4×4×4 k-mesh, bands at 1 k-point): 6 s on 4 vCPUs (AMD EPYC).", "HSE06 single point (10 atoms, 4×4×4 k-mesh): 5 s on 16 vCPUs (AMD EPYC 9R45).", "HSE06 single point, 4 runs (cell with vacuum): from 2.4 min (30 atoms, 9 k-points) to 18 min (60 atoms, 6 k-points) on 16 vCPUs (AMD EPYC), summing to 43 min.", "Together these used 17 vCPU-hours.", "These runs were for 4 cuts of its faces together."]}}